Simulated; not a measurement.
{"formula": "RbCl5", "space_group": "Cm", "property": "one free layer's structure and bands, and the energy to peel it off the crystal", "method": {"name": "r²SCAN+rVV10, with HSE06 for the gap that is marked so", "program": "dft", "known_error": "In our tests its exfoliation energies lay within the wide scatter of measurements for three crystals and 35% under the one measurement for a fourth, the gaps of 11 monolayers were on average a fifth narrower than tunnelling spectra give on a substrate (which itself narrows them), and the ionisation energies of three dichalcogenides were within 0.15 eV of the usual values on a substrate, so that with the narrow gaps their affinities came out 0.4 to 0.6 eV too large, while wide-gap BN's ionisation energy was 1.5 eV too small. Those tests were all without HSE06."}, "notes": ["Here k is in the reciprocal vectors of the layer's cell.", "The layer's values leave out spin–orbit coupling.", "The shortest contact between the crystal's layers is Cl–Cl.", "The layer was relaxed with about 14 Å of vacuum between its images, keeping its symmetry, and wasn't tested for distortions or unstable vibrations. Its cell is converged to about 0.3% by its stress, with any steps made between relaxations in fixed cells.", "The space group and the ground state are the bulk crystal's, as are the sizes of the errors in the later notes, though their warnings about the method hold for the layer too.", "The remaining notes are on the crystal's structure and ground state.", "DFT overbinds the Cl₃⁻ ion. In our test of the free ion, Cl⁻ and Cl₂ bind by 1.07 eV in CCSD(T), but by 1.50 in r²SCAN and 1.29 in HSE06. So a crystal that holds it can seem more stable than it is, by about that difference for each ion. In our tests on three salts of Br₃⁻ and I₃⁻, which are measured from the solid halogens, r²SCAN and HSE06 differed by under 0.1 eV, against 0.6 to 0.7 for those of F₃⁻.", "The gap of a halide in r²SCAN+rVV10 is typically 25 to 35% too narrow, by our tests."], "caution": "Some of these results are doubtful; see the notes after them.", "values": {"exfoliation_energy_meV_per_Å2": null, "exfoliation_energy_without_relaxing_the_layer_meV_per_Å2": 13.3, "layer_band_gap_eV": null, "layer_spacing_in_the_crystal_Å": 7.44, "shortest_contact_between_layers_Å": 3.09}, "structure": {"free_layer": {"layer_group_in_its_standard_setting": "cm2m", "cell": {"a": 5.11, "b": 5.11, "gamma": 107.04}, "columns": ["element", "x", "y", "height_Å"], "atoms": [["Rb", 0.9956, 0.0044, 0.0], ["Cl", 0.17, 0.83, -3.075], ["Cl", 0.3676, 0.6324, -1.776], ["Cl", 0.6088, 0.3912, 0.0], ["Cl", 0.3676, 0.6324, 1.776], ["Cl", 0.17, 0.83, 3.075]], "relaxed_in": "r²SCAN+rVV10"}, "bulk_crystal": {"cell": {"a": 7.842, "b": 6.226, "c": 8.562, "beta": 119.71}, "sites": [["Rb", "2a", 0, 0, 0], ["Cl", "2a", 0.0435, 0, 0.6281], ["Cl", "2a", 0.2923, 0, 0.439], ["Cl", "2a", 0.3382, 0, 0.8601], ["Cl", "2a", 0.4747, 0, 0.333], ["Cl", "2a", 0.6712, 0, 0.1245]], "relaxed_in": "r²SCAN+rVV10", "starting_structure": "a calculated one from the Alexandria database"}}, "ground_state": {"method": "r²SCAN+rVV10", "program": "dft", "energy_above_hull_meV_per_atom": 35, "magnetic_order": "none"}, "notes_on_the_results": {"notes": ["As the free layer relaxes it breaks or forms bonds (Cl–Rb goes from 4.29 to 3.67 Å), so it's no longer the crystal's layer. So the relaxed layer's figures are unreliable, and none is given as a value. Its structure is given as its runs left it.", "The layer changes its shape when it's freed, with atoms moving by up to 0.9 Å.", "The layer's gap comes out indirect, with its valence top at k = (0.5, −0.5) and its conduction bottom at Γ, but by under 0.1 eV, too little for the method to settle.", "In HSE06, by the DFT code, at the same positions and without spin–orbit coupling, the layer's gap is 4.27 eV, direct or nearly so. The crystal's gap in HSE06 is 3.60 eV.", "The remaining notes are on the crystal's structure and ground state.", "The crystal's relaxation moved far from the starting structure."]}, "run_times": {"this_property": ["r²SCAN+rVV10 single point, 10 runs (6 atoms): from 8 s (25 k-points, cell with vacuum) to 13 s (100 k-points) on 4 vCPUs (AMD EPYC), summing to 96 s.", "r²SCAN+rVV10 relaxation in a fixed cell, 6 runs (6 atoms, 25 k-points, cell with vacuum): from 13 s (6 steps) to 33 s (12 steps) on 4 vCPUs (AMD EPYC), summing to 2.0 min.", "r²SCAN+rVV10 single point with band energies (6 atoms, 25 k-points, bands at 55 k-points, cell with vacuum): 13 s on 16 vCPUs (AMD EPYC).", "r²SCAN+rVV10 single point with band energies (6 atoms, 25 k-points, bands at 16 k-points, cell with vacuum): 9 s on 4 vCPUs (AMD EPYC).", "HSE06 single point with band energies, 2 runs (6 atoms): 9 s (15 k-points, bands at 3 k-points, cell with vacuum) and 13 s (63 k-points, bands at 5 k-points) on 16 vCPUs (AMD EPYC).", "Together these used 24 vCPU-minutes."]}}